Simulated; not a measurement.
{"formula": "VCrCoSi", "space_group": "F-43m", "property": "orbital make-up of the electronic states", "method": {"name": "r²SCAN, with Löwdin's projections of the states", "program": "our DFT code", "known_error": "In our tests on 61 crystals, our DFT code and VASP agreed within 0.05 eV on a centre and 1 point on a share nine times in ten, but another choice of orbitals often changes a share by 10 to 60% of itself, and typically moves a centre by 0.1 eV, or by 0.3 for an early metal's d and 0.7 for a metal's p."}, "notes": ["Our DFT code projects the states on free atoms' orbitals, made orthogonal by Löwdin's method, and our own script averages over energy, so counts and shares are approximate.", "A shell's centre is the mean energy of the middle 80% of its filled states, over all its element's atoms, and its marks are the means around their 10% and 90% points. Its count includes its share of the bonds, so a formally empty shell has one too.", "Energies are from the Fermi level, and states are counted down to −12 eV, or −17 for V 3d, Cr 3d and Si 3p. A shell may have gaps between its marks, so its centre is a mean and needn't be a level. Weight in a distant band can pull a mark far out, and the centre too.", "Densities of states are of both spins, and are converged to about 5%, except beside narrow peaks and in dips. Those at the Fermi level are averaged over about 0.1 eV, so beside a steep edge they take in its tail.", "The rest of the states lies in shells that aren't named, such as most elements' outer s, or in no orbital, as between the atoms. Most metals' empty p shells aren't projected on, so their neighbours' counts and shares take in part of that weight.", "The remaining notes are on the crystal's structure and ground state.", "r²SCAN puts the magnetic metals Cr, Fe and Co too low in energy beside many of their compounds, so one that has been made can seem unstable, most of all where that element is among its competing phases."], "caution": "The crystal's structure or ground state is in some doubt; see the notes after the results.", "values": {"filled_shells": {"V 3d": {"electrons_per_atom": 3.9, "centre_eV": -2.56, "lower_mark_eV": -5.1, "upper_mark_eV": -0.8}, "Cr 3d": {"electrons_per_atom": 5.5, "centre_eV": -1.69, "lower_mark_eV": -4.9, "upper_mark_eV": -0.5}, "Co 3d": {"electrons_per_atom": 7.9, "centre_eV": -2.57, "lower_mark_eV": -4.3, "upper_mark_eV": -0.8}, "Si 3p": {"electrons_per_atom": 3.0, "centre_eV": -4.62, "lower_mark_eV": -6.4, "upper_mark_eV": -2.2}}, "states_at_the_fermi_level_per_eV_per_atom": 0.026, "mean_states_per_eV_per_atom_in_ranges_from_the_fermi_level": {"−1.5 to 0 eV": 1.0, "−0.3 to 0 eV": 0.18, "0 to 0.3 eV": 0.13, "0 to 1.5 eV": 0.83}, "shares_at_the_fermi_level_percent": {"V 3d": 44, "Cr 3d": 24, "Co 3d": 24, "Si 3p": 2, "the rest": 5}, "states_at_the_fermi_level_per_eV_per_atom_of_its_element": {"V 3d": 0.045, "Cr 3d": 0.025, "Co 3d": 0.025, "Si 3p": 0.002}}, "structure": {"cell": {"a": 5.644}, "sites": [["V", "4a", 0, 0, 0], ["Cr", "4c", 0.25, 0.25, 0.25], ["Co", "4d", 0.75, 0.75, 0.75], ["Si", "4b", 0.5, 0.5, 0.5]], "relaxed_in": "r²SCAN", "starting_structure": "a calculated one from the Open Quantum Materials Database"}, "ground_state": {"method": "r²SCAN", "program": "our DFT code", "energy_above_hull_meV_per_atom": 88, "magnetic_order": "none"}, "notes_on_the_results": {"notes": ["Within 1.5 eV of the Fermi level the density of states, per eV and atom and averaged over about 0.1 eV, is highest (2.20) at −0.85 eV. It stays above half of that from −1.13 to −0.33 eV. Unaveraged, it is under 0.002, as in a gap or a very light band, from about −1.83 to −1.38 eV.", "The remaining notes are on the crystal's structure and ground state.", "The ground state's bands, in r²SCAN, touch or overlap only slightly, and that functional can close a real gap."]}, "run_times": {"this_property": ["Our DFT code, r²SCAN single point with density of states (4 atoms, 11×11×11 k-mesh, 20×20×20 k-mesh for the density of states): 18 s on 4 vCPUs (Intel Xeon)."]}}